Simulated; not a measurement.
{"formula": "PbHfO3", "space_group": "Pbam", "property": "the elastic constants, and the bulk, shear and Young's moduli, in a hybrid", "method": {"name": "small strains in a hybrid, starting from the crystal as relaxed in r²SCANh", "program": "dft", "run_in": "r²SCANh", "as_run": ["The DFT code strained the relaxed crystal in r²SCANh. Its stresses are corrected for a coarse k-mesh by runs of r²SCAN."], "in_general": "The crystal is strained slightly along each independent direction, in the hybrid that relaxed it and its own magnetic order. Each cell's atoms are relaxed on a coarse k-mesh, and r²SCAN's change of stress on a fine one corrects for that, except in a magnetic or correlated insulator, or where a strain nearly closes r²SCAN's gap. The moduli are Hill's means at 0 K. The DFT code relaxes the crystal and each strained cell's atoms, and gives the stresses. Our own scripts combine them and fit the constants."}, "notes": ["The DFT code strained the relaxed crystal in r²SCANh. Its stresses are corrected for a coarse k-mesh by runs of r²SCAN."], "structure": {"cell": {"a": 5.864, "b": 11.719, "c": 8.173}, "sites": [["Pb", "4g", 0.2041, 0.1307, 0], ["Pb", "4h", 0.197, 0.1249, 0.5], ["Hf", "8i", 0.2409, 0.3764, 0.2504], ["O", "4e", 0, 0, 0.2928], ["O", "4f", 0, 0.5, 0.2675], ["O", "4g", 0.2026, 0.9008, 0], ["O", "4h", 0.2262, 0.8468, 0.5], ["O", "8i", 0.0297, 0.239, 0.2226]], "relaxed_in": "r²SCANh", "starting_structure": "a measured one from the Crystallography Open Database"}, "values": {"bulk_modulus_in_GPa": 136, "shear_modulus_in_GPa": 80, "Young's_modulus_in_GPa": 202}, "notes_on_the_results": {"notes": ["Elastic constants in GPa (atoms relaxed under strains of about 1%, x along a and y in the plane of a and b): C₁₁ = 202, C₁₂ = 86.7, C₁₃ = 64.6, C₂₂ = 281, C₂₃ = 96.8, C₃₃ = 265, C₄₄ = 80.2, C₅₅ = 71.5, C₆₆ = 86.7.", "A polycrystal, by Hill's mean: bulk modulus 136 GPa, shear modulus 80.5 GPa, Young's modulus 202 GPa, Poisson's ratio 0.25.", "Held at the hybrid's lattice and not its own, and with its atoms relaxed, r²SCAN gives a bulk modulus of 138 GPa and a shear modulus of 79.6 GPa."]}, "run_times": {"this_calculation": ["r²SCAN relaxation in a fixed cell for the elastic constants, 7 runs (40 atoms, 36 k-points): from 35 s to 69 s (both of those: 6 steps) on 16 vCPUs, summing to 5.8 min.", "r²SCANh relaxation in a fixed cell for the elastic constants, 6 runs (40 atoms, 4 k-points): from 27 s (4 steps) to 51 s (5 steps) on 16 vCPUs, summing to 3.8 min.", "r²SCAN single point for the elastic constants, 6 runs (40 atoms, 4 k-points): 8 s each on 4 vCPUs (AMD EPYC), summing to 48 s.", "r²SCAN single point for the elastic constants, 6 runs (40 atoms, 36 k-points): 9 to 21 s each on 16 vCPUs (AMD EPYC), summing to 76 s.", "Together these used 3.0 vCPU-hours."]}}